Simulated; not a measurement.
{"formula": "Ga3SiCN3", "space_group": "Pm", "property": "Bader charges", "method": {"name": "r²SCAN, with Bader's analysis of the density", "program": "our DFT code", "known_error": "In our tests on over 100 crystals, our DFT code's and VASP's mean charges of an element differed by 0.01 e in the median, and by about 0.3 e at most, in perchlorates, where our DFT code's match a calculation with all the electrons."}, "notes": ["Sites are numbered by element in the order of the structure's list, and are given only where an element's atoms differ by 0.05 e or more.", "A Bader charge is not an oxidation state: in a salt it's usually smaller, and in an alloy it also counts how the atoms share the space.", "Our own script averages the atoms' charges, and gives any maximum of the density on a bond between two like atoms of a non-metal or metalloid to those atoms.", "The remaining notes are on the crystal's structure and ground state.", "The gap in r²SCAN is typically 20 to 30% too narrow, by our tests."], "values": {"mean_charges_e": {"Ga": 1.59, "Si": 3.01, "C": -2.32, "N": -1.82}, "charges_of_unlike_sites_e": {"Ga1": 1.55, "Ga2": 1.55, "Ga3": 1.66, "N1": -1.66, "N2": -1.9, "N3": -1.89}, "mean_basin_volumes_Å3": {"Ga": 9.4, "Si": 3.9, "C": 16.0, "N": 13.4}}, "structure": {"cell": {"a": 5.141, "b": 3.145, "c": 5.457, "beta": 90.33}, "sites": [["Ga", "1a", 0, 0, 0], ["Ga", "1a", 0.4956, 0, 0.6673], ["Ga", "1b", 0.4999, 0.5, 0.1746], ["Si", "1b", 0.9971, 0.5, 0.5007], ["C", "1a", 0.8829, 0, 0.6503], ["N", "1a", 0.3805, 0, 0.0061], ["N", "1b", 0.3446, 0.5, 0.5006], ["N", "1b", 0.8839, 0.5, 0.1908]], "relaxed_in": "r²SCAN", "starting_structure": "a calculated one from the Open Quantum Materials Database"}, "ground_state": {"method": "r²SCAN", "program": "our DFT code", "energy_above_hull_meV_per_atom": 52, "magnetic_order": "none"}, "run_times": {"this_property": ["Our DFT code, r²SCAN single point with Bader charges (8 atoms, 450 k-points): 16 s on 4 vCPUs (AMD EPYC)."]}}